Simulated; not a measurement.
{"film": "amorphous In–Ga–Zn oxide (In:Ga:Zn = 1:2:1)", "defect": "one added H", "method": "Plane-wave PAW DFT in VASP 6.6.1, with the potentials In_d, Ga_d_GW, Zn, O and H, at 450 eV, in a periodic amorphous cell of about 72 metal atoms, made self-consistent at the one k-point (¼, ¼, ¼). Each run begins with a rough one in PBEsol, which in a charged cell gives a BRMIX warning, as it starts from neutral atoms. Every run is a single point at a structure that r²SCAN relaxed in our DFT code, in a cell that a learned potential had quenched. A defect's structure is a minimum from a search about one site. It needn't be the lowest there, nor its charge the stable one. The cell has one defect for about 100 O, and a uniform background cancels any charge. Its O are matched to the perfect film's by the least movement, which also names any vacant site, and a distance from the defect is from the nearest of that site and its H. r²SCAN and LAK are meta-GGAs, and HSE06 is a screened hybrid. A shift is a core electron's binding energy, as XPS sees it, less its element's mean in the perfect cell. An initial-state shift has no hole, and is that of the depth of r²SCAN's 1s level, for the metals too. A shift with the hole comes from the cost in total energy of taking an electron from one atom's O 1s, In 3d, Ga 2p or Zn 2p shell and out of the cell, while the valence electrons relax, without spin, and the atoms and the other core electrons are held. That cost less the 1s level's depth is set against its mean over eight O, or two atoms of that metal, drawn at random from the perfect cell, and the difference is added to the initial-state shift. A defect's cell is aligned with the perfect one on the levels of the half of the atoms that lie furthest from the defect. The atoms described are any hydroxyl's O, the nearest metal to any H on metal and, where electrons are trapped, the nearby metal or pair of metals whose spheres gain most s electrons in r²SCAN. Beside an H, those must also match the metals that hold the electrons in our DFT code. If that leaves no O or no metal, the most changed one is added, which is that within 4 Å whose 1s level the defect moves most, up or down. In, Ga and Zn count as bonded to O within 2.65, 2.35 and 2.5 Å, and to H within 2.45, 2.2 and 2.25, and H to O within 1.3.", "film's_making": "The film is modelled by 8 cubic, periodic and stoichiometric cells of 171 atoms, with no surface and no hydrogen of their own. A learned potential cooled each from a melt, at 10 K/ps from 1,900 to 700 K, at no pressure. r²SCAN relaxed the cells to zero pressure, though a cube keeps a shear stress of about 1 GPa, and aged them: it put a vacancy (neutral, and +2) or a proton at each O, or a hydride beside each metal atom, relaxed, undid that and relaxed again, and kept any form that was over 0.04 eV lower with no O–O or metal–metal bond. A wider search can still find lower ones. A sputtered or ALD film isn't made so, and its structure may differ.", "known_errors": "An initial-state shift can have the wrong sign beside a defect: in our first 450 or so defects, r²SCAN's hole added 0.4 to 1.0 eV at a hydroxyl, and took 0.3 to 1.0 eV from a metal with trapped electrons, 0.2 ± 0.1 from a hydride's metal and 0.1 ± 0.2 from an O beside a vacancy. Beside a charged defect that was alone, with no free carriers, the shifts would be roughly 0.2 eV higher for each positive charge and lower for each negative one, which can be 100% of them, and that isn't added. The few drawn atoms leave the zero of the shifts with a hole unsure by about 0.04 eV, or 8% of a shift of 0.5 eV. In five defects' cells, a cutoff of 600 eV or four k-points moved r²SCAN's shifts by at most 0.01 eV, or 2% of their mean size. Between gases, such shifts were within about 5% of those of PySCF with all electrons, though each metal had only two or three gases. No larger cell was tried, and no second code has repeated a film.", "lab_check": "Against hydroxyls' measured O 1s shifts in eight crystalline hydroxides and oxyhydroxides, r²SCAN's were 14% (0.16 eV) off on average, mostly too small, which passes our bar of 25%. LAK's and HSE06's were 12% off. In amorphous InGaZnO₄, ZnGa₂O₄ and ZnAl₂O₄, seven separations of O 1s from a metal's line, less the same in that metal's own oxide, were 92% (0.23 eV) off in r²SCAN, which misses that bar, though the sources themselves scatter by 0.1 to 0.3 eV. The shifts of metal–metal bonds in GaSe and InSe had the right sign and were 33% too small, but are too few for a test. No shift at a vacancy or a hydride was checked.", "series": "XPS shifts: added H atoms in amorphous In–Ga–Zn oxide (In:Ga:Zn = 1:2:1)", "cell": {"name": "cell 2, site 80", "atoms_with_no_defect": "In18 Ga36 Zn18 O99", "side_Å": 12.88, "film's_density_g/cm³": 5.66}, "charge": "−1", "hydrogen_is": "H on metal", "atoms_within_4_Å_of_the_defect_or_described_below,_by_their_numbers_in_this_cell,_xyz_in_Å": "H 171: 0.00 0.00 0.00; Zn 66: 1.50 0.33 -0.40; Ga 40: -1.39 0.79 -0.82; O 73: -1.29 2.07 0.67; O 110: -2.22 -0.58 1.09; O 151: -1.75 -0.76 -1.70; O 131: 2.14 -1.39 -1.02; O 88: -0.36 1.91 -1.96; O 80: 0.03 0.76 2.73; In 10: -1.82 -2.47 -0.60; O 132: 2.81 0.01 1.39; O 116: 2.41 2.06 -0.17; Ga 39: -1.58 -0.15 2.76; Ga 42: 0.00 2.50 1.99; O 109: 1.32 -2.22 2.04; In 1: 1.63 -0.46 3.13; O 87: -3.23 1.41 -1.09; Ga 38: 1.59 -3.06 -1.45; In 12: 3.05 -2.05 0.83; O 134: -0.20 -3.46 -1.65; In 8: -0.57 3.72 -0.99; Ga 29: -0.26 -3.07 2.41", "about_this_form": ["This form came from a search for H on metal, which usually isn't the lowest at this charge: in r²SCAN a hydroxyl beside a metal–metal bond is often lower."], "atoms": [{"line": "O 1s of atom 87", "is": "the most changed O within 4 Å", "neighbours_(and_how_many_O_each_metal_has)": "Ga at 1.85 Å (4 O), Ga at 1.96 Å (4 O), In at 2.11 Å (6 O)", "from_the_defect_Å": 3.69, "in_the_perfect_film": "Ga at 1.86 Å (5 O), Ga at 1.89 Å (4 O), In at 2.22 Å (6 O)", "moved_from_there_Å": 0.18, "initial-state_shift_in_r²SCAN_eV": -0.74, "of_which_the_change_from_the_perfect_film_eV": -0.64, "shift_with_the_hole_eV": {"r²SCAN": -0.72, "LAK": -0.74, "HSE06": -0.74}}, {"line": "Zn 2p of atom 66", "is": "the nearest metal to an H on metal", "neighbours": "O at 1.94, 1.96 and 2.24 Å; H at 1.59 Å; nearest metal Ga at 2.91 Å", "from_the_defect_Å": 1.59, "in_the_perfect_film": "O at 1.92, 2.09, 2.15, 2.17 and 2.32 Å; nearest metal Ga at 2.83 Å", "moved_from_there_Å": 0.75, "initial-state_shift_in_r²SCAN_eV": 0.39, "of_which_the_change_from_the_perfect_film_eV": 0.27, "shift_with_the_hole_eV": {"r²SCAN": 0.06, "LAK": 0.03, "HSE06": 0.04}}], "other_atoms_within_4_Å": {"columns": "the atom (and its neighbours), its distance from the defect in Å, its initial-state shift in r²SCAN, and the change in that from the perfect film, in eV", "rows": ["Ga 40 (4 O and 1 H, was 5 O) 1.79 -0.60 -0.31", "O 73 (In2Ga2) 2.53 -0.39 -0.27", "O 110 (InGa2, was InGa3) 2.55 -0.14 -0.09", "O 151 (In2Ga, was InGaZn) 2.55 -0.98 -0.34", "O 131 (InGaZn) 2.75 -0.50 0.01", "O 88 (InGaZn, was InGaZn2) 2.77 -0.74 -0.49", "O 80 (InGa2) 2.83 0.20 0.00", "In 10 (6 O) 3.13 -0.12 -0.08", "O 132 (In2GaZn, was In2Ga) 3.14 -0.14 0.51", "O 116 (Ga2Zn) 3.17 -0.16 0.06", "Ga 39 (4 O) 3.19 0.12 0.00", "Ga 42 (5 O) 3.20 -0.01 0.04", "O 109 (In2Ga) 3.29 -0.20 0.13", "In 1 (5 O) 3.56 0.23 0.18", "Ga 38 (4 O) 3.74 0.13 0.08", "In 12 (6 O) 3.77 -0.53 0.21", "O 134 (In2GaZn) 3.84 0.17 0.03", "In 8 (6 O) 3.89 -0.18 -0.25", "Ga 29 (4 O) 3.91 -0.07 0.06"]}, "initial-state_shifts_in_r²SCAN_of_the_cell's_99_O": {"mean_change_from_the_perfect_film_of_the_11_within_4_Å_eV": -0.1, "greatest_eV": {"here": 0.89, "at_the_same_sites_in_the_perfect_film": 0.82}, "number_over_+0.8_eV": {"here": 1, "at_the_same_sites_in_the_perfect_film": 1}}, "rough_addition_to_the_shifts_beside_the_defect_if_it_were_alone,_with_no_background_or_free_carriers,_as_a_point_charge_in_the_film's_calculated_static_permittivity_eV": -0.21, "mean_seconds_for_one_hole_on_16_vCPUs,_with_the_last_two_starting_from_r²SCAN's_orbitals": {"the start in PBEsol": 291, "r²SCAN": 396, "LAK": 400, "HSE06": 2752}, "run_times": ["r²SCAN ground state, with core levels and field gradients, in VASP, 2 runs (171 to 172 atoms): 745 to 780 s each on 16 vCPUs (AMD EPYC).", "single points with a core hole in r²SCAN, then LAK, then HSE06, in VASP, 2 runs (172 atoms): 2,281 to 5,401 s each on 16 vCPUs (AMD EPYC).", "LAK ground state, with core levels and field gradients, in VASP (172 atoms): 1,094 s on 16 vCPUs (AMD EPYC).", "HSE06 ground state, with core levels and field gradients, in VASP (172 atoms): 4,571 s on 16 vCPUs (AMD EPYC)."]}